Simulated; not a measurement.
{"formula": "Y3Co2Ag", "space_group": "P4/mmm", "property": "orbital make-up of the electronic states", "method": {"name": "r²SCAN, with Löwdin's projections of the states", "program": "our DFT code", "known_error": "In our tests on 61 crystals, our DFT code and VASP agreed within 0.05 eV on a centre and 1 point on a share nine times in ten, but another choice of orbitals often changes a share by 10 to 60% of itself, and typically moves a centre by 0.1 eV, or by 0.3 for an early metal's d and 0.7 for a metal's p."}, "notes": ["Our DFT code projects the states on free atoms' orbitals, made orthogonal by Löwdin's method, and our own script averages over energy, so counts and shares are approximate.", "A shell's centre is the mean energy of the middle 80% of its filled states, over all its element's atoms, and its marks are the means around their 10% and 90% points. Its count includes its share of the bonds, so a formally empty shell has one too.", "Energies are from the Fermi level, and states are counted down to −12 eV, or −17 for Y 4d. A shell may have gaps between its marks, so its centre is a mean and needn't be a level. Weight in a distant band can pull a mark far out, and the centre too.", "Densities of states are of both spins, and are converged to about 5%, except beside narrow peaks and in dips. Those at the Fermi level are averaged over about 0.1 eV, so beside a steep edge they take in its tail.", "The rest of the states lies in shells that aren't named, such as most elements' outer s, or in no orbital, as between the atoms. Most metals' empty p shells aren't projected on, so their neighbours' counts and shares take in part of that weight.", "The d shell of Y is wide enough to take in part of the neighbours' states, so its weight in the filled states and at the Fermi level can be too high.", "The remaining notes are on the crystal's structure and ground state.", "r²SCAN can give a metal moments that are too large, or that the real one lacks, and can choose the wrong order."], "structure": {"cell": {"a": 3.429, "c": 10.695}, "sites": [["Y", "1a", 0, 0, 0], ["Y", "2g", 0, 0, 0.3123], ["Co", "2h", 0.5, 0.5, 0.1621], ["Ag", "1d", 0.5, 0.5, 0.5]], "relaxed_in": "r²SCAN", "starting_structure": "a calculated one from the Alexandria database"}, "values": {"filled_shells": {"Y 4d": {"electrons_per_atom": 2.3, "centre_eV": -1.73, "lower_mark_eV": -3.8, "upper_mark_eV": -0.4}, "Co 3d": {"electrons_per_atom": 7.8, "centre_eV": -1.8, "lower_mark_eV": -2.9, "upper_mark_eV": -0.8}, "Ag 4d": {"electrons_per_atom": 9.7, "centre_eV": -5.21, "lower_mark_eV": -5.5, "upper_mark_eV": -4.7}}, "states_at_the_fermi_level_per_eV_per_atom": 0.48, "mean_states_per_eV_per_atom_in_ranges_from_the_fermi_level": {"−1.5 to 0 eV": 1.13, "−0.3 to 0 eV": 0.48, "0 to 0.3 eV": 0.51, "0 to 1.5 eV": 0.6}, "shares_at_the_fermi_level_percent": {"Y 4d": 54, "Co 3d": 14, "Ag 4d": 2, "the rest": 31}, "states_at_the_fermi_level_per_eV_per_atom_of_its_element": {"Y 4d": 0.51, "Co 3d": 0.2, "Ag 4d": 0.047}}, "ground_state": {"method": "r²SCAN", "program": "our DFT code", "energy_above_hull_meV_per_atom": 0, "magnetic_order": "antiferromagnetic"}, "notes_on_the_results": {"notes": ["Within 1.5 eV of the Fermi level the density of states, per eV and atom and averaged over about 0.1 eV, is highest (1.80) at −0.85 eV. It stays above half of that from −2.78 to −0.63 eV, which reaches beyond those 1.5 eV. Within 1.5 eV of the Fermi level it is lowest (0.42) at +0.55 eV."]}, "run_times": {"this_property": ["Our DFT code, r²SCAN single point with density of states (12 atoms, 300 k-points, 1,083-point k-mesh for the density of states, spin-polarised): 40 s on 16 vCPUs (AMD EPYC)."]}}